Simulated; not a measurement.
{"formula": "Pr2Pd2In", "space_group": "P4/mbm", "property": "surface energy and work function", "of": {"face": "(1 1 0)", "terminations": ["Pr, with 2 In at 0.82 Å beneath it as cut", "Pd, with Pr2Pd2 at 1.40 Å beneath it as cut"]}, "method": {"name": "r²SCAN on a slab", "program": "our DFT code", "known_error": "In our r²SCAN tests, work functions were 0.2 eV too low on average and up to 0.7 (37 faces of 16 crystals), and five elements' mean surface energies within 21% of measurement; compounds' are untested."}, "notes": ["The surface stress is rough: in our test on one face of a metal, it went from 0.8 to 1.9 N/m with the mesh and the thickness.", "The cut breaks 13.8 Pr–Pd (2.94 to 3.11 Å), 9.2 Pd–In (3.10 Å), 9.2 Pr–In (3.50 Å) and 2.3 Pr–Pr (3.92 Å) bonds per nm², for the two new faces together.", "The slab's two sides differ, so its energy and stress are their means, and any pair of numbers is in the order of the terminations.", "The slab is bare and stoichiometric. A learned potential (PET-OMat) chose its cut and starting positions, from which r²SCAN relaxed it, with its middle held. A reconstruction may have been missed, and no other thickness was tried.", "The remaining notes are on the crystal's structure and ground state.", "Pr is calculated as trivalent, with its 4f electrons held in the core, so their moment and levels are left out. Its PAW file is pslibrary's, regenerated with an added f projector that was set by agreement with VASP."], "structure": {"cell": {"a": 7.858, "c": 3.92}, "sites": [["Pr", "4g", 0.1766, 0.6766, 0], ["Pd", "4h", 0.3738, 0.8738, 0.5], ["In", "2b", 0, 0, 0.5]], "relaxed_in": "r²SCAN", "starting_structure": "a calculated one from the Materials Project", "slab": {"atoms": 30, "thickness_A": 16.7, "surface_cell": {"a": 3.92, "b": 11.11, "gamma": 90.0}}}, "values": {"mean_surface_energy_J_per_m2": 1.12, "work_function_eV": [3.16, 3.89], "mean_tensile_surface_stress_averaged_over_directions_N_per_m": 0.9, "outer_atoms_move_out_from_slab_middle_A": [{"Pr": -0.13}, {"Pd": -0.09}]}, "ground_state": {"method": "r²SCAN", "program": "our DFT code", "energy_above_hull_meV_per_atom": 0, "magnetic_order_without_4f_moments": "none"}, "notes_on_the_results": {"notes": ["Another cut of this face gives 1.18 J/m², as the mean of its two sides.", "Another cut of this face gives 1.22 J/m²."]}, "run_times": {"this_property": ["The learned potential PET-OMat, first guess at the structure, which DFT may not use (10 atoms): 9 s on 4 vCPUs (AMD EPYC).", "The learned potential PET-OMat, screening and relaxations of candidate slabs, 3 runs (at most 112 atoms): from 37 s (1 face) to 2.7 min (10 faces) on 16 vCPUs (AMD EPYC), summing to 4.2 min.", "Our DFT code, r²SCAN relaxation in a fixed cell, 6 runs (cell with vacuum): from 44 s (20 atoms, 50 k-points, 4 steps) to 4.0 min (60 atoms, 20 k-points, 5 steps) on 16 vCPUs (AMD EPYC), summing to 9.4 min.", "Our DFT code, r²SCAN single point, 11 runs: from 18 s (10 atoms, 882 k-points) to 4.0 min (60 atoms, 42 k-points, cell with vacuum) on 16 vCPUs (AMD EPYC), summing to 11 min.", "Together these used 6.6 vCPU-hours.", "These runs were for 6 cuts of its faces together."]}}